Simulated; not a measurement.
{"formula": "CdVO3", "space_group": "Pnma", "property": "magnetic ordering temperature, exchange couplings and magnons", "method": {"name": "r²SCAN+U (U = 1 eV on V) fit to collinear orders' energies, with a classical Monte Carlo", "program": "The DFT code and UppASD 6.0.2", "known_error": "On oxides and fluorides with a U it was mostly too low, and came within a quarter of the measured ordering temperature for 7 of 9 in our first test but only 1 of 11 in a second, where it gave 0.1 to 2 times the measured one, and it was far too high for a ferromagnetic iodide."}, "notes": ["The couplings are from the energies of collinear orders, with the relaxed crystal held. 20 runs were made, in cells of up to 40 atoms. The k-meshes have 48 to 96 points.", "The magnons are from linear spin-wave theory without anisotropy.", "The Curie–Weiss temperature is much rougher than an ordering temperature, and can have the wrong sign where couplings compete.", "A coupling's neighbours are the number of such pairs that an atom of its first site has, on average.", "With the same couplings, quantum spins S would have mean-field and Curie–Weiss temperatures (S + 1)/S times as large as these classical ones.", "With a U the couplings and magnons may still be too strong. Classical spins order too low, which can hide that in the temperature.", "The remaining notes are on the crystal's structure and ground state.", "r²SCAN+U can choose the wrong magnetic order, or give one to a crystal that really has none.", "A U can give moments to a compound with one d electron that really has none, as it does the metal SrVO₃, and VO₂, whose ions really pair."], "caution": "Some of these results are doubtful; see the notes after them.", "values": {"neel_temperature_K": 95, "mean_field_temperature_K": 151, "curie_weiss_temperature_K": -3.9, "model_keeps_the_order": true, "magnon_bandwidth_meV": 110, "fastest_magnon_speed_km_per_s": 23, "slowest_magnon_speed_km_per_s": 12, "mean_spins_with_what_they_induce_μB": {"V": 1.0}, "chief_couplings": [{"pair": "V–V", "distance_Å": 3.73, "neighbours": 4, "spins": "parallel", "J_meV": 4.3}, {"pair": "V–V", "distance_Å": 3.83, "neighbours": 2, "spins": "opposed", "J_meV": -13.0}, {"pair": "V–V", "distance_Å": 5.26, "neighbours": 2, "spins": "parallel", "J_meV": 0.8}, {"pair": "V–V", "distance_Å": 5.35, "neighbours": 4, "spins": "opposed", "J_meV": 0.8}, {"pair": "V–V", "distance_Å": 5.35, "neighbours": 4, "spins": "opposed", "J_meV": 0.7}]}, "structure": {"cell": {"a": 5.294, "b": 7.655, "c": 5.264}, "sites": [["Cd", "4c", 0.0368, 0.25, 0.4946], ["V", "4a", 0, 0, 0], ["O", "4c", 0.4694, 0.25, 0.589], ["O", "8d", 0.2151, 0.546, 0.6934]], "relaxed_in": "r²SCAN+U (U = 1 eV on V)", "starting_structure": "a calculated one from the Materials Project"}, "measured": ["Measurements find no magnetic order (quoted by Markkula et al., Physical Review B, 2011)."], "ground_state": {"method": "r²SCAN+U", "program": "dft", "energy_above_hull_meV_per_atom": 45, "magnetic_order": "antiferromagnetic"}, "notes_on_the_results": {"notes": ["They are fitted to E = −Σ J e·e over pairs of unit vectors, so a positive J favours parallel spins. There are 7 couplings, out to 6.5 Å, which take in those of longer bonds. Of the couplings, 2 are too small to tell from none, and taken as none. The fit misses the energies by 0.54 meV per spin, where those energies span 43 meV per spin. So large a misfit could hide weak couplings that matter, so the results are rough.", "All of one atom's couplings add up to: V +39.2 meV. In such a sum each counts as positive where it favours this order. In the model, parallel spins lie 20 meV per spin above this order, with the structure held.", "In the model this order is stable against every small turn, so no spiral, canting or other order lies lower.", "The remaining notes are on the crystal's structure and ground state.", "The crystal lies 45 meV per atom above another structure of this formula, a measured one (COD 1521695) in space group Pnma too but with its atoms arranged differently."]}, "run_times": {"this_property": ["r²SCAN+U single point, 19 runs (spin-polarised): from 12 s (20 atoms, 96 k-points) to 44 s (40 atoms, 4×4×4 k-mesh) on 16 vCPUs (AMD EPYC), summing to 8.3 min.", "r²SCAN+U single point (20 atoms, 96 k-points, spin-polarised): 31 s on 4 vCPUs (AMD EPYC).", "UppASD, classical Heisenberg Monte Carlo temperature scan with the model's ground state and spin waves (4 spins and 32 couplings per cell, supercells of some thousands of spins): 27 s on 16 vCPUs (AMD EPYC).", "Together these used 2.4 vCPU-hours."]}}